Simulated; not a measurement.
{"material": "monolayer PtSe₂ on graphite", "family": "contacts to monolayer semiconductors", "design": {"channel": "PtSe2", "contact": "graphite", "face": null}, "system": "monolayer PtSe₂ on graphite", "channel": "PtSe₂", "contact": "graphite", "contact_structure": "Bernal", "contact_face": "(0001)", "method": "One unstrained sheet on a slab of the contact, relaxed in r²SCAN+rVV10 by our DFT code, with 0.1 eV of Gaussian smearing, from a structure that the learned potential PET-MAD had chosen and relaxed. The free sheet's HSE06 band edges, with spin–orbit shifts from r²SCAN in VASP, are placed by the electrostatic potential at the sheet's innermost atoms. The values are the cells' weighted mean.", "check_against_measurements": {"summary": "Against published spectra of 18 monolayers on clean conductors (such as those of Bruix et al.), hole barriers were 0.20 eV off (root mean square, and 0.64 at worst), and the change from one channel to another 0.13 eV off, while three monolayer transistors' electron barriers (Xing et al. and Liu et al.) were 0.16 to 0.63 eV under the calculated ones. The change from one contact to another is much less sure: in those spectra it was 0.23 eV off, no better than predicting no change (0.20), and in devices, mostly of thicker flakes that were calculated as one sheet, it was 0.34 eV off against 0.42, a gain that rests on one laboratory's series, with only 5 of 14 large calculated changes measured at half their size or more. One more measured contact gave no result, as its relaxation didn't settle. A later comparison, with one spectrum each of MoSSe, WSSe, PtTe₂, phosphorene, arsenene and PbI₂ (such as that of Sakano et al.), was worse: their hole barriers were 0.38 eV off (0.73 for phosphorene), and a change of channel 0.41 eV, against 0.73 for predicting none. Beyond those, only the dichalcogenides of Mo and W, PtSe₂, InSe and GaSe were compared. The other properties, the metallic compounds and most of the other contacts weren't.", "properties": {"electron barrier": {"bar": "missed, with an error of 0.23 eV in a change of contact in spectra, against 0.20 for predicting no change, though it met the bar in devices and, over all the spectra, for a change of channel", "least_change_taken_as_resolved": "0.45 eV"}, "hole barrier": {"bar": "missed, with an error of 0.23 eV in a change of contact in spectra, against 0.20 for predicting no change, though it met the bar in devices and, over all the spectra, for a change of channel", "least_change_taken_as_resolved": "0.45 eV"}}, "failed": {"a barrier's change between two contacts, against spectra": "an error in a change of 0.23 eV, against a bar of 0.40 and 0.20 for predicting no change, though it beat that against devices"}}, "limits": "This is an ideal, clean and static contact to an undoped sheet, unlike a metal that is evaporated straight onto one. The free sheet's edges are moved rigidly, which leaves out the contact's screening of the gap and the mixing of their states. Barriers read from transistors can be far lower. Only pure Fe, Co and Ni have spin, and no charge density wave is looked for, though a contact's free top layer can relax into one. The sheet can shift one thin slab's work function by up to about 0.3 eV.", "definitions": "The electron barrier is the sheet's conduction edge less the Fermi level, and the hole barrier the Fermi level less its valence edge. The spacing is between the two facing planes of atoms. The work of separation parts the two without letting either relax.", "free_sheet": {"structure": "1T", "lattice_A": [3.684, 3.684], "ionisation_energy_eV": 5.874, "electron_affinity_eV": 4.133}, "values": {"electron_barrier_eV": 0.511, "hole_barrier_eV": 1.23, "work_function_of_slab_underside_eV": 4.321, "vacuum_level_change_on_adding_sheet_eV": 0.325, "rigid_work_of_separation_J_per_m2": 0.303, "spacing_between_outer_planes_A": 3.447}, "cells": [{"contact_thickness": "3 layers", "contact_strains": [0.0005, 0.0005], "area_A2": 47.03, "weight": 1, "values": {"electron_barrier_eV": 0.511, "hole_barrier_eV": 1.23, "work_function_of_slab_underside_eV": 4.321, "vacuum_level_change_on_adding_sheet_eV": 0.325, "rigid_work_of_separation_J_per_m2": 0.303, "spacing_between_outer_planes_A": 3.447}, "largest_force_eV_per_A": 0.023, "structure_from_learned_potential": {"cell_A": [[7.369, 0.0, 0.0], [-3.684, 6.382, 0.0], [0.0, 0.0, 27.433]], "symbols": ["Pt", "Se", "Se", "Pt", "Se", "Se", "Pt", "Se", "Se", "Pt", "Se", "Se", "C", "C", "C", "C", "C", "C", "C", "C", "C", "C", "C", "C", "C", "C", "C", "C", "C", "C", "C", "C", "C", "C", "C", "C", "C", "C", "C", "C", "C", "C", "C", "C", "C", "C", "C", "C", "C", "C", "C", "C", "C", "C", "C", "C", "C", "C", "C", "C", "C", "C", "C", "C", "C", "C"], "positions_A": [[2.62, 3.617, 19.102], [2.62, 5.744, 20.434], [4.459, 4.681, 17.773], [0.778, 6.807, 19.103], [0.779, 8.936, 20.432], [2.618, 7.869, 17.773], [6.305, 3.617, 19.097], [6.303, 5.742, 20.431], [8.149, 4.682, 17.773], [4.462, 6.807, 19.102], [4.46, 8.936, 20.431], [6.305, 7.871, 17.779], [4.949, 0.002, 14.225], [3.722, 2.129, 14.219], [2.493, 0.001, 14.217], [2.493, 4.256, 14.219], [1.265, 2.129, 14.214], [0.037, 0.002, 14.22], [0.036, 4.256, 14.214], [6.178, 2.129, 14.215], [4.95, 4.256, 14.213], [2.493, 5.674, 14.223], [4.949, 1.42, 14.222], [0.036, 5.674, 14.22], [3.721, 3.547, 14.216], [2.493, 1.42, 14.215], [-2.42, 5.674, 14.215], [1.265, 3.547, 14.215], [0.037, 1.42, 14.215], [-1.191, 3.547, 14.212], [4.913, 0.0, 10.668], [3.684, 2.127, 10.668], [2.456, 0.0, 10.668], [2.456, 4.254, 10.668], [1.228, 2.127, 10.668], [0.0, 0.0, 10.668], [0.0, 4.254, 10.668], [6.141, 2.127, 10.668], [4.913, 4.254, 10.668], [1.228, 4.964, 10.668], [3.684, 0.709, 10.668], [-1.228, 4.964, 10.668], [2.456, 2.836, 10.668], [1.228, 0.709, 10.668], [3.684, 4.964, 10.668], [0.0, 2.836, 10.668], [6.141, 0.709, 10.668], [4.913, 2.836, 10.668], [4.913, 0.0, 7.0], [3.684, 2.127, 7.0], [2.456, 0.0, 7.0], [2.456, 4.254, 7.0], [1.228, 2.127, 7.0], [0.0, 0.0, 7.0], [0.0, 4.254, 7.0], [6.141, 2.127, 7.0], [4.913, 4.254, 7.0], [2.456, 5.673, 7.0], [4.913, 1.418, 7.0], [0.0, 5.673, 7.0], [3.684, 3.545, 7.0], [2.456, 1.418, 7.0], [-2.456, 5.673, 7.0], [1.228, 3.545, 7.0], [0.0, 1.418, 7.0], [-1.228, 3.545, 7.0]]}, "structure_after_dft": {"cell_A": [[7.369, 0.0, 0.0], [-3.684, 6.382, 0.0], [0.0, 0.0, 27.433]], "symbols": ["Pt", "Se", "Se", "Pt", "Se", "Se", "Pt", "Se", "Se", "Pt", "Se", "Se", "C", "C", "C", "C", "C", "C", "C", "C", "C", "C", "C", "C", "C", "C", "C", "C", "C", "C", "C", "C", "C", "C", "C", "C", "C", "C", "C", "C", "C", "C", "C", "C", "C", "C", "C", "C", "C", "C", "C", "C", "C", "C", "C", "C", "C", "C", "C", "C", "C", "C", "C", "C", "C", "C"], "positions_A": [[2.626, 3.622, 18.819], [2.627, 5.748, 20.143], [4.466, 4.687, 17.492], [0.785, 6.812, 18.819], [0.786, 8.94, 20.142], [2.627, 7.872, 17.492], [6.311, 3.621, 18.813], [6.311, 5.746, 20.142], [8.156, 4.686, 17.491], [4.469, 6.812, 18.819], [4.466, 8.94, 20.141], [6.313, 7.877, 17.494], [4.939, 0.002, 14.056], [3.71, 2.129, 14.038], [2.482, 0.002, 14.039], [2.483, 4.256, 14.056], [1.255, 2.129, 14.039], [0.027, 0.002, 14.051], [0.026, 4.257, 14.045], [6.167, 2.13, 14.041], [4.939, 4.257, 14.04], [2.483, 5.675, 14.062], [4.939, 1.421, 14.045], [0.026, 5.675, 14.048], [3.711, 3.548, 14.045], [2.482, 1.42, 14.034], [-2.43, 5.675, 14.042], [1.255, 3.548, 14.048], [0.026, 1.421, 14.042], [-1.202, 3.548, 14.04], [4.913, 0.0, 10.694], [3.684, 2.127, 10.694], [2.456, 0.0, 10.694], [2.456, 4.254, 10.694], [1.228, 2.127, 10.694], [0.0, 0.0, 10.694], [0.0, 4.254, 10.694], [6.141, 2.127, 10.694], [4.913, 4.254, 10.694], [1.228, 4.964, 10.694], [3.684, 0.709, 10.694], [-1.228, 4.964, 10.694], [2.456, 2.836, 10.694], [1.228, 0.709, 10.694], [3.684, 4.964, 10.694], [0.0, 2.836, 10.694], [6.141, 0.709, 10.694], [4.913, 2.836, 10.694], [4.913, 0.0, 7.335], [3.684, 2.127, 7.335], [2.456, 0.0, 7.335], [2.456, 4.254, 7.335], [1.228, 2.127, 7.335], [0.0, 0.0, 7.335], [0.0, 4.254, 7.335], [6.141, 2.127, 7.335], [4.913, 4.254, 7.335], [2.456, 5.673, 7.335], [4.913, 1.418, 7.335], [0.0, 5.673, 7.335], [3.684, 3.545, 7.335], [2.456, 1.418, 7.335], [-2.456, 5.673, 7.335], [1.228, 3.545, 7.335], [0.0, 1.418, 7.335], [-1.228, 3.545, 7.335]]}}], "run_times": ["starting structure from the learned potential PET-MAD (66 atoms): 75 s on 16 vCPUs (AMD EPYC).", "r²SCAN+rVV10 relaxation in our DFT code (66 atoms): 629 s on 16 vCPUs (Intel Xeon).", "r²SCAN+rVV10 single point in our DFT code (66 atoms): 210 s on 16 vCPUs (Intel Xeon).", "r²SCAN+rVV10 single points on the whole and its two parts in our DFT code (66 atoms): 106 s on 16 vCPUs (AMD EPYC)."]}